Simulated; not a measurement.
{"subject": "Diffusion of one Pd adatom on Pt(100)", "series": ["Adatoms on Pt(100), in which the adatom changes", "Pd adatoms on metals' fcc (100) faces, in which the substrate's metal changes"], "substrate": "The cell has Pt₈₀ and one adatom, in 11.10 × 11.10 Å at 90°, and is 23.4 Å high. It was cut from the fcc crystal (a = 3.926 Å in r²SCAN+rVV10), with close-packed rows along x, and its lowest 32 atoms are held. The clean slab was relaxed in each semilocal method, also from one random shake, which found nothing lower by over 0.02 eV. No other reconstruction was tried, whatever the real face does.", "method": {"r²SCAN+rVV10": "Plane-wave PAW in the DFT code, with a cutoff of 570 eV (the middle of a smooth one), 3 × 3 k-points centred on Γ, Gaussian smearing of 0.15 eV extrapolated to zero, and a dipole correction. Sites and saddles were run without spin, unless a test of each found a lower magnetic state. Each site and saddle is converged to 0.03 eV/Å on DFT's own forces, and each saddle's DFT curvature along its path is negative or nearly zero, unless a doubt says otherwise. Forces had an SCF tolerance of 1e-6 eV an atom, which is looser than the default. Each energy had the default, and the program's search for lower electronic states.", "PBEsol": "Converged in the same way at its own lattice constant (-0.2%), with a cutoff of 420 eV. Its points began at r²SCAN+rVV10's, and it had no search of its own for other sites or paths.", "RPBE": "Converged in the same way at its own lattice constant (+1.7%), with a cutoff of 420 eV. Its points began at r²SCAN+rVV10's, and it had no search of its own for other sites or paths.", "search": "The learned potential PET-MAD-S v1.6.0, corrected to this case's 17 r²SCAN+rVV10 points, proposed the structures. From 5 unlike places it found 1 site and traced 1 path between sites, and 2 exchanges with one surface atom, of which DFT followed the lowest if it came within about 0.6 eV of the hops. Every energy here is DFT's, but which sites a saddle joins, and the stability of each point in other directions, rest on that corrected potential.", "left_out": "The energies have no zero-point or thermal part, and no spin–orbit coupling. The cell is neutral, and the surface has no defects but those named."}, "known_errors": ["Against 87 measured barriers on flat faces, mostly of metals, r²SCAN+rVV10's median error is 26% (0.08 eV), more often too high than too low, which misses our mark of 20%. Between cases that share an adatom or a substrate and differ by over 0.1 eV, it has the right order in 169 of 186 pairs, with a mean error of 47% of the mean difference. The measurements have errors too, and those of different laboratories sometimes differ severalfold. On the 67 that all three have, the median errors are 25% in r²SCAN+rVV10, 26% in PBEsol and 19% in RPBE.", "Against 26 measured adsorption energies of metal atoms, nearly all on metals, r²SCAN+rVV10's median error is 26% (0.53 eV; always guessing the measured median gives 15%), and it binds too strongly in 21. That misses our mark of 10%.", "A harder search from other starts, begun on another potential, was made for 24 random cases of this sort. It changed none of 31 barriers by over 0.03 eV, and 2 more had a value in only one of the searches. Rearranged structures are only met by chance, and it met one over 0.1 eV below the usual search's lowest in 1 of those cases. In one its lowest site was 1.6 eV (20%) higher.", "In 15 random cases on flat metals, two more layers with a finer k-mesh and more vacuum changed barriers by a mean of 0.01 eV (2% of their mean size) and at most 0.03 eV, and adsorption energies by a mean of 0.04 eV (1% or less of their mean size) and at most 0.14 eV. In 1 case the larger cell gave no barrier. In one more the two cells' lowest sites were unlike structures, 2.8 eV apart.", "In 11 random cases on flat metals, a wider cell changed barriers by a mean of 0.01 eV (3% of their mean size) and at most 0.07 eV, and adsorption energies by a mean of 0.04 eV (1% of their mean size) and at most 0.11 eV. In one more the two cells' lowest sites were unlike structures, 1.1 eV apart."], "meanings": "An adsorption energy is from the clean slab and the free atom, and is negative where the atom binds. A barrier for hopping is the highest saddle on the lowest route that was found from the adatom's lowest site to a copy of it, less that site's energy. A structure counts as rearranged, and not as a site, if an atom of the slab has left its place, or if the adatom lies over 2 Å below where it would touch the slab from above (by covalent radii). In an exchange the adatom takes a surface atom's place, and that atom becomes the adatom. Its barrier also counts from the lowest site.", "energies_eV": {"barrier for hopping, in the easiest direction": {"r²SCAN+rVV10": 0.853, "PBEsol": 0.922, "RPBE": 0.722}, "barrier for exchange with a surface atom": {"r²SCAN+rVV10": 0.674, "PBEsol": 0.774, "RPBE": 0.601}, "adsorption energy": {"r²SCAN+rVV10": -4.39, "PBEsol": -4.354, "RPBE": -3.185}}, "agreement_between_methods": ["The barrier for hopping spans 0.200 eV among these 3 methods, or 24% of their mean size.", "The adsorption energy spans 1.205 eV among these 3 methods, or 30% of their mean size.", "Of the easiest hop and exchange, exchange is lower in r²SCAN+rVV10, PBEsol and RPBE.", "They agree on the sign of each energy that more than one of them gives."], "rates_per_second": {"about": "At 25, 100, 250 and 400 °C, for crossing one copy of that saddle from the site that its barrier counts from, by transition-state theory with no tunnelling or recrossing. Every method takes r²SCAN+rVV10's prefactors, which treat the adatom alone, on a held slab, as a quantum harmonic oscillator. The prefactors haven't been checked against measurements, and an error of 0.1 eV in a barrier changes a rate 49-fold at 25 °C and 5.6-fold at 400 °C.", "hopping, in the easiest direction": {"prefactor": "2.6e12, 2.6e12, 2.6e12, 2.6e12 (from vibrations of 3.3, 3.3 and 4.7 THz at the site, and 3.8 and 5.0 THz across the saddle)", "r²SCAN+rVV10": "1.0e-2, 7.9e0, 1.6e4, 1.1e6", "PBEsol": "6.8e-4, 9.3e-1, 3.4e3, 3.3e5", "RPBE": "1.6e0, 4.6e2, 2.9e5, 1.0e7", "fastest_over_slowest": "2.4e3, 5.0e2, 84, 31"}, "exchange with a surface atom": {"prefactor": "2.6e12, 2.6e12, 2.6e12, 2.6e12 (assumed to be that for hopping in the easiest direction, so these rates may be tenfold off or more)", "r²SCAN+rVV10": "1.1e1, 2.1e3, 8.4e5, 2.4e7", "PBEsol": "2.2e-1, 9.2e1, 9.2e4, 4.2e6", "RPBE": "1.8e2, 2.0e4, 4.3e6, 8.3e7", "fastest_over_slowest": "8.4e2, 2.2e2, 46, 20"}}, "routes_in_r²SCAN+rVV10": {"barrier for hopping, in the easiest direction": "Routes of this height span the whole plane. On the corrected potential one of them has 1 move, of 2.8 Å, and advances by (0.0, 2.8) Å.", "barrier for exchange with a surface atom": "On the corrected potential the Pt atom that is pushed out ends 4.0 Å from where the adatom was."}, "sites_and_saddles_in_r²SCAN+rVV10": {"lowest site": {"place": "a fourfold hollow", "nearest_neighbours_A": "4 Pt at 2.63", "height_over_the_clean_slab's_outermost_atom_A": 1.68, "most_displaced_atom_of_the_slab": "Pt, by 0.09 Å", "adatom's_Bader_charge_e": 0.13, "adatom's_Hirshfeld_moment_muB": 0.0, "change_in_the_work_function_eV": -0.34, "atoms_around_the_adatom_A": "Pd 0.00 0.00 0.00; Pt -1.45 1.45 -1.65; Pt 1.45 1.45 -1.65; Pt -1.45 -1.45 -1.65; Pt 1.45 -1.45 -1.65; Pt 0.00 0.00 -3.56"}, "saddle of the hop": {"energy_over_the_lowest_site_eV": 0.853, "place": "a bridge", "nearest_neighbours_A": "2 Pt at 2.49", "height_over_the_clean_slab's_outermost_atom_A": 1.94, "most_displaced_atom_of_the_slab": "Pt, by 0.18 Å", "adatom's_Bader_charge_e": 0.15, "adatom's_Hirshfeld_moment_muB": 0.0, "change_in_the_work_function_eV": -0.42, "adatom's_rough_share_of_the_motion_along_the_path": 0.94, "atoms_around_the_adatom_A": "Pd 0.00 0.00 0.00; Pt 1.57 0.00 -1.93; Pt -1.57 0.00 -1.93; Pt -1.40 -2.77 -1.91; Pt 1.40 -2.77 -1.91; Pt 1.40 2.77 -1.91; Pt -1.40 2.77 -1.91; Pt 0.00 1.37 -3.81; Pt 0.00 -1.37 -3.81"}, "saddle of the exchange": {"energy_over_the_lowest_site_eV": 0.674, "nearest_neighbours_A": "1 Pt at 2.52, 2 Pt at 2.55, 1 Pt at 2.82", "height_over_the_clean_slab's_outermost_atom_A": 0.82, "most_displaced_atom_of_the_slab": "Pt, by 2.04 Å, with its neighbours 2 Pt at 2.51, 1 Pd at 2.52, 1 Pt at 2.72 Å", "adatom's_Bader_charge_e": 0.15, "adatom's_Hirshfeld_moment_muB": 0.0, "change_in_the_work_function_eV": -0.1, "adatom's_rough_share_of_the_motion_along_the_path": 0.65, "atoms_around_the_adatom_A": "Pd 0.00 0.00 0.00; Pt -1.75 -1.75 0.51; Pt 2.30 -0.73 -0.80; Pt -0.73 2.30 -0.80; Pt 0.69 0.69 -2.65; Pt 2.08 2.08 -0.78; Pt -2.00 0.70 -2.63; Pt 0.70 -2.00 -2.63; Pt -3.55 -0.59 -0.80; Pt -0.59 -3.55 -0.80; Pt -2.00 -2.00 -2.66; Pt -3.47 2.17 -0.82; Pt 2.17 -3.47 -0.82"}, "end of the exchange": {"nearest_neighbours_A": "1 Pt at 2.65, 1 Pt at 2.71, 1 Pt at 2.75, 1 Pt at 2.76, 2 Pt at 2.80, 1 Pt at 2.89, 2 Pt at 2.94", "height_over_the_clean_slab's_outermost_atom_A": 0.13, "most_displaced_atom_of_the_slab": "Pt, by 2.62 Å, with its neighbours 1 Pt at 2.56, 2 Pt at 2.58, 1 Pd at 2.65 Å", "place": "in the place of the atom that it pushed out", "adatom's_Bader_charge_e": 0.14, "adatom's_Hirshfeld_moment_muB": 0.0, "change_in_the_work_function_eV": -0.23, "atoms_around_the_adatom_A": "Pd 0.00 0.00 0.00; Pt -1.56 -1.56 1.49; Pt 1.28 1.28 -2.02; Pt 2.75 -0.09 -0.14; Pt -0.09 2.75 -0.14; Pt 1.27 -1.46 -2.02; Pt -1.46 1.27 -2.02; Pt -1.48 -1.48 -2.00; Pt -2.94 -0.05 -0.08; Pt -0.05 -2.94 -0.08; Pt 2.68 2.68 -0.15; Pt -2.87 2.69 -0.13; Pt 2.69 -2.87 -0.13; Pt -0.10 -0.10 -3.99"}}, "clean_surface": {"work_function_eV": {"r²SCAN+rVV10": 5.83, "PBEsol": 5.8, "RPBE": 5.51}, "top_layer's_d_band_centre_from_the_Fermi_level_eV": {"r²SCAN+rVV10": {"Pt": -2.22}}}, "free_atom": {"moment_muB": {"r²SCAN+rVV10": 0.0, "PBEsol": 0.0, "RPBE": 0.0}}, "run_times": ["r²SCAN+rVV10 relaxation of a bulk metal in the DFT code (1 atoms): 10 s on 8 vCPUs (AMD EPYC).", "r²SCAN+rVV10 relaxation of a clean slab (80 atoms): 942 s on 16 vCPUs (AMD EPYC).", "search for sites and paths on the learned potential PET-MAD-S v1.6.0 (81 atoms): 104 s on 8 vCPUs (Intel Xeon).", "r²SCAN+rVV10 single points that steer the search in the DFT code, 3 runs (81 atoms): 21 to 28 s each on one H100.", "search for sites and paths on the learned potential PET-MAD-S v1.6.0, corrected to the DFT points so far, 2 runs (81 atoms): 218 to 339 s each on 8 vCPUs (AMD EPYC).", "r²SCAN+rVV10 points that settle a minimum, and its search for lower states, in the DFT code, 2 runs (81 atoms): 67 to 76 s each on one H100.", "r²SCAN+rVV10 points that settle a saddle, and its search for lower states, in the DFT code, 2 runs (81 atoms): 81 to 91 s each on one H100.", "r²SCAN+rVV10 single point of a clean slab, with the search for lower states, in the DFT code (80 atoms): 872 s on 16 vCPUs (AMD EPYC).", "r²SCAN+rVV10 states of a free atom in the DFT code (1 atoms): 141 s on 8 vCPUs (AMD EPYC).", "r²SCAN+rVV10 single points for the adatom's vibrations in the DFT code, 2 runs (81 atoms): 32 to 33 s each on one H100.", "PBEsol relaxation of a bulk metal in the DFT code (1 atoms): 7 s on 8 vCPUs (AMD EPYC).", "PBEsol relaxation of a clean slab, 2 runs (80 atoms): 21 to 359 s each on 16 vCPUs (AMD EPYC).", "PBEsol single point of a clean slab, with the search for lower states, in the DFT code (80 atoms): 288 s on 16 vCPUs (AMD EPYC).", "PBEsol states of a free atom in the DFT code (1 atoms): 14 s on 8 vCPUs (AMD EPYC).", "PBEsol points that settle a minimum, and its search for lower states, in the DFT code (81 atoms): 31 s on one H100.", "PBEsol points that settle a saddle, and its search for lower states, in the DFT code, 2 runs (81 atoms): 33 to 37 s each on one H100.", "RPBE relaxation of a bulk metal in the DFT code (1 atoms): 8 s on 8 vCPUs (AMD EPYC).", "RPBE relaxation of a clean slab, 2 runs (80 atoms): 20 to 306 s each on 16 vCPUs (AMD EPYC).", "RPBE single point of a clean slab, with the search for lower states, in the DFT code (80 atoms): 298 s on 16 vCPUs (AMD EPYC).", "RPBE states of a free atom in the DFT code (1 atoms): 18 s on 8 vCPUs (AMD EPYC).", "RPBE points that settle a minimum, and its search for lower states, in the DFT code (81 atoms): 36 s on one H100.", "RPBE points that settle a saddle, and its search for lower states, in the DFT code, 2 runs (81 atoms): 36 to 40 s each on one H100."]}